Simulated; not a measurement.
{"formula": "RbNaYF5", "space_group": "C2/c", "property": "band gap", "method": {"name": "HSE06, without phonons or spin–orbit coupling, but for the values that name the coupling", "program": "dft"}, "structure": {"cell": {"a": 7.573, "b": 10.644, "c": 8.369, "beta": 112.04}, "sites": [["Rb", "4e", 0, 0.3335, 0.25], ["Na", "4e", 0, 0.6836, 0.25], ["Y", "4a", 0, 0, 0], ["F", "4e", 0, 0.0632, 0.25], ["F", "8f", 0.0921, 0.1885, 0.592], ["F", "8f", 0.2044, 0.4475, 0.9204]], "relaxed_in": "r²SCAN", "starting_structure": "a calculated one from the Alexandria database"}, "values": {"band_gap_eV": 8.41, "gap_type": "direct", "valence_top_at": "Γ", "conduction_bottom_at": "Γ", "least_direct_gap_eV": 8.41, "band_gap_with_spin_orbit_eV": 8.4}, "ground_state": {"method": "r²SCAN", "program": "dft", "energy_above_hull_meV_per_atom": 74, "band_gap_eV": 7.1, "magnetic_order": "none"}, "notes_on_the_results": {"notes": ["The gap with spin–orbit coupling is HSE06's, less the 0.01 eV that the coupling takes from the gap in r²SCAN on this structure."], "on_the_method": {"known_error": "In our tests on 19 halides to which it gave over 6 eV, HSE06 was 2 eV narrower than the measured gap on average."}}, "run_times": {"this_property": ["HSE06 single point with band energies (16 atoms, 3×3×3 k-mesh, bands at 5 k-points): 24 s on 16 vCPUs (Intel Xeon).", "r²SCAN+SOC single point with band energies (16 atoms, 30 k-points, with a search for the band edges over many further k-points): 27 s on 16 vCPUs (Intel Xeon).", "Together these used 14 vCPU-minutes.", "Of these, the runs added for a study of the band edges with spin–orbit coupling (methods run: r²SCAN+SOC) used 7.2 vCPU-minutes.", "A calculation may also rest on runs that weren't added for it."]}}